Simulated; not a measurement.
{"formula": "C12H12CdI2N6", "space_group": "P-1", "property": "effective masses", "method": {"name": "r²SCAN+rVV10 without spin–orbit coupling or phonons, as the bare bands' conductivity masses, averaged over each edge's carriers at 300 K", "program": "The DFT code and BoltzTraP2 26.3.1"}, "notes": ["A carrier's mass is the harmonic mean over directions.", "The distance to the next band is the least at one k-point, among the states within 0.1 eV of the edge.", "A density-of-states mass gives the effective density of states at 300 K, and can lie under the conductivity mass where a band isn't parabolic.", "Spin–orbit coupling on its heavy atoms can change the masses markedly.", "Values are capped at 50 mₑ. A heavier mass is only rough, and the interpolation's noise can make it far too light.", "Coordinates of k are in the reciprocal axes of the conventional cell.", "The remaining notes are on the crystal's structure and ground state.", "The gap in r²SCAN+rVV10 is typically 20 to 30% too narrow, by our tests."], "caution": "Some of these results are doubtful; see the notes after them.", "values": {"electron_mass_mₑ": 7.5, "electron_masses_by_direction_mₑ": {"at 9° from b": 4.2, "at 8° from the normal to the bc plane": 7.1, "at 5° from c": 44}, "electron_mass_within_layers_mₑ": 12, "electron_density_of_states_mass_mₑ": 6.7, "effective_density_of_conduction_states_at_300_K_per_cm3": 4.4e+20, "conduction_bottom_at": "zone-boundary point k = (0, 0.5, 0)", "distance_to_the_next_conduction_band_eV": 0.66, "hole_mass_mₑ": 0.83, "hole_masses_by_direction_mₑ": {"along a": 0.28, "at 21° from [01−1]": 33, "at 8° from [011]": "over 50"}, "hole_mass_within_layers_mₑ": 0.56, "hole_density_of_states_mass_mₑ": 3.0, "effective_density_of_valence_states_at_300_K_per_cm3": 1.3e+20, "valence_top_at": "zone-boundary point k = (0, 0.5, 0)", "distance_to_the_next_valence_band_eV": 0.37}, "structure": {"cell": {"a": 4.063, "b": 7.872, "c": 12.34, "alpha": 91.58, "beta": 92.91, "gamma": 97.23}, "sites": [["Cd", "1a", 0, 0, 0], ["C", "2i", 0.0138, 0.6558, 0.8379], ["C", "2i", 0.0005, 0.4434, 0.2575], ["C", "2i", 0.1505, 0.1233, 0.2587], ["C", "2i", 0.1795, 0.227, 0.3537], ["C", "2i", 0.26, 0.2675, 0.5587], ["C", "2i", 0.3009, 0.1655, 0.4582], ["N", "2i", 0.0562, 0.1828, 0.1637], ["N", "2i", 0.0963, 0.3862, 0.3529], ["N", "2i", 0.442, 0.0271, 0.4511], ["H", "2i", 0.0665, 0.4275, 0.7442], ["H", "2i", 0.0177, 0.3134, 0.5557], ["H", "2i", 0.0867, 0.6069, 0.9155], ["H", "2i", 0.2051, -0.0078, 0.2603], ["H", "2i", 0.2977, 0.1934, 0.6303], ["H", "2i", 0.4434, 0.3827, 0.5636], ["I", "2i", 0.5146, 0.2222, 0.9012]], "relaxed_in": "r²SCAN+rVV10", "starting_structure": "a measured one from the Crystallography Open Database"}, "ground_state": {"method": "r²SCAN+rVV10", "program": "dft", "energy_above_hull_meV_per_atom": 249, "magnetic_order": "none"}, "notes_on_the_results": {"notes": ["Holes, whose edge lies at the zone-boundary point k = (0, 0.5, 0): 0.28 mₑ along a, 33.0 at 21° from [01−1] and 120 at 8° from [011], with a harmonic mean of 0.83. Within the layers the mass runs from 0.28 mₑ along a to 60 at 2° from the normal to the ab plane, with a harmonic mean of 0.56. Their density-of-states mass, with all bands and valleys, is 2.99 mₑ. At the edge's own wavevector, the next band lies 0.47 eV lower. Among the states within 0.1 eV of the edge, that vertical distance falls to about 0.37 eV."], "on_the_method": {"known_error": "We have no test on bands as narrow as its electrons', whose masses depend strongly on the functional, and whose real carriers often hop as small polarons, while in our tests the holes' masses of nine semiconductors were 13% off HSE06's."}}, "run_times": {"this_property": ["r²SCAN+rVV10 single point with band energies, 5 runs (33 atoms, 30 k-points): from 15 s (bands at 76 k-points) to 43 s (bands at 320 k-points) on 16 vCPUs (AMD EPYC), summing to 2.9 min.", "BoltzTraP2, band interpolation and Boltzmann transport (33 atoms, 3 bands, 600 irreducible k-points): 6 s on 4 vCPUs (Intel Xeon).", "Together these used 47 vCPU-minutes."]}}